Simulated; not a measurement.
{"formula": "ZrPd5Zn", "space_group": "P4/mmm", "property": "optical response and colour of a metal", "method": {"name": "r²SCAN", "program": "dft", "known_error": "In our tests on 21 metals, its reflectance near 633 nm missed the measured one by 4 percentage points in the median, but by 19 to 28 in copper, TiN and AuAl₂, and in an earlier test by 38 in VN."}, "notes": ["The spectrum is that of independent particles, without local fields or spin–orbit coupling. The free electrons' damping isn't calculated, but taken as 0.1 eV. The transitions between bands are smeared by 0.1 eV, and their lifetimes, which would smooth peaks and dips, are left out.", "A reflectance is a flat surface's at normal incidence, and the colour is that of its mirror reflection in daylight. They and ε are means over polarisations. The film is free-standing and has that mean ε, and the sunlight is AM1.5G. The sphere is far smaller than the wavelength, and a value for a range is a mean over photon energy.", "The lowest plasmon is taken as the first energy at which ε₁ rises through zero with an ε₂ under 2, or under 5 if that zero is sharp. The strongest peak of energy loss can lie far higher. Over 8 eV ε₁ often grazes zero, so the plasmon can be many eV wide, and another zero could have counted. Its energy hasn't been tested against measurement."], "values": {"unscreened_plasma_energy_of_free_electrons_eV": 4.32, "least_unscreened_plasma_energy_over_polarisations_eV": 4.18, "polarisation_of_plasmon_and_onset": "none, as they are those of the mean ε", "lowest_plasmon_eV": 9.45, "interband_onset_eV": null, "reflectance_percent": {"450 nm": 67, "550 nm": 58, "633 nm": 49, "650 nm": 48}, "permittivity_at_633_nm": {"ε1": 23, "ε2": 17}, "interband_ε2": {"0.5 eV": 27, "0.75 eV": 20, "1 eV": 13, "1.25 eV": 11, "1.5 eV": 10, "2 eV": 19, "3 eV": 16, "5 eV": 7.7}, "colour_CIELAB": {"L*": 80, "a*": -4, "b*": -8, "C*": 9}, "sunlight_absorbed_by_an_opaque_piece_percent": 47, "daylight_through_a_10_nm_film_percent": 12, "width_of_hyperbolic_range_eV": 0.0, "absorption_of_a_small_sphere_in_water_um2_per_um3": {"400 to 700 nm": 8.1, "700 to 1350 nm": 5.5}, "mean_interband_ε2_from_800_to_2500_nm": 15}, "structure": {"cell": {"a": 4.038, "c": 6.93}, "sites": [["Zr", "1a", 0, 0, 0], ["Pd", "1c", 0.5, 0.5, 0], ["Pd", "4i", 0, 0.5, 0.2799], ["Zn", "1d", 0.5, 0.5, 0.5]], "relaxed_in": "r²SCAN", "starting_structure": "a calculated one from the Alexandria database"}, "ground_state": {"method": "r²SCAN", "program": "dft", "energy_above_hull_meV_per_atom": 83, "magnetic_order": "none"}, "notes_on_the_results": {"notes": ["The free electrons' plasma energy is 4.32 eV (4.4 across c and 4.2 along c). The mean ε₁ first rises through zero at 1.03 eV, but with an ε₂ of 15 that is too damped to count as a plasmon. The lowest zero that is sharp, or has little loss, is the plasmon at 9.45 eV.", "Up to 8 eV, the mean ε₂ of the transitions between bands has local peaks of 27 at 0.5 eV and 40 at 2.5 eV. It is already over 1 at 0.3 eV, the lowest energy that is looked at, so no onset is given. A clear window, in which it stays under 1 just above the plasmon, is looked for only where the plasmon lies under 5 eV.", "At 633 nm, depending on the polarisation, it reflects 48% across c and 50% along c, a contrast of 2 points.", "Between 0.5 and 5 eV, a small sphere of it in water absorbs with its most prominent peak at 1.20 eV, where its cross-section for each volume is 7.2 μm² per μm³ and ε is 0.59 + 12i for the polarisation that absorbs most. By 5 eV that cross-section has risen further, to 69. The sphere's plasmon needs ε₁ near −3.5 and a small ε₂.", "From 0.98 eV to 1.18 eV, ε₁ is negative for one polarisation and positive for another. But to count as hyperbolic it has to be larger in size than ε₂ in both, and no such range is 0.05 eV wide. Within that stretch it comes nearest at 1.05 eV, where ε is 3.1 + 13i across c and −4.3 + 18i along c."]}, "run_times": {"this_property": ["r²SCAN single point with independent-particle optics (7 atoms, 512 k-points, 123 bands, k·p interpolation between the k-points): 2.3 min on 4 vCPUs (Intel Xeon)."]}}